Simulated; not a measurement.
{"formula": "MgAu5Bi", "space_group": "P4/mmm", "property": "band gap", "method": {"name": "HSE06, without phonons or spin–orbit coupling, but for the values that name the coupling", "program": "our DFT code", "known_error": "In our tests HSE06 closed several narrow gaps, of up to 0.3 eV, and an optical one of 0.75 eV. A zero can also be false where the real crystal has a lower symmetry."}, "structure": {"cell": {"a": 4.042, "c": 8.7}, "sites": [["Mg", "1a", 0, 0, 0], ["Au", "1c", 0.5, 0.5, 0], ["Au", "4i", 0, 0.5, 0.2389], ["Bi", "1d", 0.5, 0.5, 0.5]], "relaxed_in": "r²SCAN", "starting_structure": "a calculated one from the Alexandria database"}, "values": {"band_gap_eV": 0.0, "band_gap_with_spin_orbit_eV": 0.0}, "ground_state": {"method": "r²SCAN", "program": "our DFT code", "energy_above_hull_meV_per_atom": 60, "band_gap_eV": 0.0, "band_gap_with_spin_orbit_eV": 0.0, "magnetic_order": "none"}, "repeats": [{"of": "relaxation and ground state", "report": ["VASP relaxed MgAu₅Bi again in r²SCAN, from our DFT code's structure but with its own starting spins, with VASP's own PAW files and energies of the elements. Our DFT code's values are in brackets.", "It has space group P4/mmm, with a = 4.055 Å (4.042 Å), c = 8.651 Å (8.700 Å), and no atom shifted by more than 0.005 Å within the cell.", "Formation energy: −0.183 eV per atom (−0.181).", "Volume: 20.32 Å³ per atom (20.30).", "Gap in HSE06: 0.00 eV (0.00).", "Gap in r²SCAN: 0.00 eV (0.00)."], "run_times": {"this_calculation": ["The learned potential PET-OMat, finite-difference Hessian to precondition DFT's relaxation, 2 runs (7 atoms): 8 to 12 s each on 4 vCPUs (Intel Xeon).", "Our DFT code, HSE06 single point with band energies (7 atoms, 16 k-points, bands at 3 k-points): 8 s on 16 vCPUs (AMD EPYC)."]}}, {"of": "HSE06 with spin–orbit coupling", "report": ["HSE06 with spin–orbit coupling couldn't be repeated in VASP, which repeats only a gap that is there both with the coupling and without it."]}], "notes_on_the_results": {"notes": ["When HSE06 is made self-consistent with spin–orbit coupling, there is still no gap."]}, "run_times": {"this_property": ["Our DFT code, HSE06 single point with band energies (7 atoms, 147 k-points, bands at 11 k-points): 19 s on 16 vCPUs (AMD EPYC).", "Our DFT code, r²SCAN+SOC single point with band energies (7 atoms, 192 k-points, with a search for the band edges over many further k-points): 13 s on 16 vCPUs (AMD EPYC).", "Our DFT code, HSE06+SOC single point with band energies (7 atoms, 147 k-points, bands at 5 k-points): 68 s on 32 vCPUs (AMD EPYC).", "Together these used 45 vCPU-minutes."]}}